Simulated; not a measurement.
{"formula": "LaZnPO", "space_group": "P4/nmm", "property": "point defect", "of": {"defect": "N on O's site"}, "method": {"name": "DD-RSH-CAM supercell at one k-point, with the atoms held where r²SCAN left them after a search in PBEsol, and corrected for its size", "program": "VASP 6.6.1, with our DFT code for the band gap and the permittivities, and pydefect 0.10.1 for the correction", "known_error": "Four deep acceptors' levels were 0.4 to 1.2 eV deeper than measured."}, "notes": ["Charges from +1 to −1 were calculated, in a supercell of 64 atoms whose images lie 11.4 Å apart. There, at one mean-value k-point, away from Γ, VASP relaxed nine defect structures with PBEsol, and then, with r²SCAN, the best at each charge that the defect held. A relaxation stops, often at its first step in the second functional, once it is predicted to gain under 4 meV more in the first or 8 meV in the second, and that gain is counted. One that runs out of steps may have up to 50 meV left. The size correction (after Kumagai and Oba) uses a static permittivity of 19 to 26 by axis.", "Only the nearest neighbours are listed, so longer bonds may be left out."], "caution": "Some of these results are doubtful; see the notes after them.", "values": {"host_band_gap_eV": 1.74, "stable_charges": [0, -1], "transition_levels": [{"charges": "0/-1", "above_valence_band_eV": 0.02, "below_conduction_band_eV": 1.72, "kind": "shallow acceptor"}]}, "structure": {"origin_choice": 2, "cell": {"a": 4.028, "c": 8.94}, "sites": [["La", "2c", 0.25, 0.25, 0.3608], ["Zn", "2a", 0.75, 0.25, 0], ["P", "2c", 0.25, 0.25, 0.8388], ["O", "2b", 0.75, 0.25, 0.5]], "relaxed_in": "r²SCAN", "starting_structure": "a calculated one from the Materials Project"}, "ground_state": {"method": "r²SCAN", "program": "our DFT code", "energy_above_hull_meV_per_atom": 0, "magnetic_order": "none"}, "notes_on_the_results": {"notes": ["VASP then ran DD-RSH-CAM on two of the defect's structures and on the perfect cell, with the atoms held. Those are the states that were stable in r²SCAN or might become so, and the hybrid hasn't tested any other charge. The valence-band top is the perfect cell's highest level, moved by r²SCAN's step from its k-point to the true top, and the gap of 1.7 eV is DD-RSH-CAM's by our DFT code. DD-RSH-CAM's share of exact exchange falls from 100% at short range to 12% at long range, which is the inverse of the crystal's electronic permittivity, and is half way between at 0.4 Å.", "As the Fermi level rises through the gap, the defect's charge goes from 0 to −1. (0/−1) is shallow: no deeper state of its hole was found, and a hydrogen-like model with a calculated band mass of 0.72 free-electron masses binds it by roughly 0.017 eV. No positive state was found to be stable in the gap.", "Counting from the valence-band top, the study from r²SCAN's energies, in HSE06's gap of 1.4 eV, has (0/−1) shallow, about 0.017 eV from the valence-band top by a hydrogen-like model.", "At a charge of −1, it has 4 La at 2.31 Å and 4 O at 2.89 Å, where O had 4 La at 2.37 Å and 4 O at 2.85 Å.", "In DD-RSH-CAM some of the charge is in a band at a charge of 0, so that state is left out.", "Much of the conduction-band bottom lies on La, whose 4f levels r²SCAN misplaces, so the defect's levels are less sure than usual.", "These further numbers aren't settled. A state at a charge of 0 isn't counted, since some of the charge is in a band. If it is counted, then by DD-RSH-CAM's own states, at 0 and −1, (0/−1) lies 0.23 eV above the valence-band top. The energy of so spread a hole depends on the cell. At its one k-point, the perfect crystal's highest filled level lies 0.10 eV below the valence-band top, and the hole gains up to 0.21 eV by exchange with itself.", "A shallow level's depth isn't the hybrid's own, since the model takes its mass and permittivity from the study in r²SCAN. In our tests on nine oxides of Zn, Cd or main-group metals, DD-RSH-CAM's gap was always wider than the measured one, by 0.7 eV on average. So this gap may be too wide, and levels may lie nearer one edge or both than is given.", "The remaining notes are on the crystal's structure and ground state.", "At its size, the gap in r²SCAN is typically 20 to 40% too narrow, by our tests, and can be under half the real one."]}, "run_times": {"this_property": ["Our DFT code, r²SCAN DFPT permittivity and Born charges with their ground state (8 atoms, 144 k-points, 486-point k-mesh for the density and further k-points of its own for the field's response): 32 s on 16 vCPUs (AMD EPYC).", "Our DFT code, RPA@r²SCAN dielectric matrix at one q-point with its ground state (8 atoms, 4 k-points, 1,302 empty bands, 150 eV screening cutoff): 11 s on 16 vCPUs (AMD EPYC).", "Our DFT code, DD-RSH-CAM single point (8 atoms, 147 k-points): 37 s on 16 vCPUs (AMD EPYC).", "Our DFT code, DD-RSH-CAM's screened stand-in single point with band energies (8 atoms, 147 k-points, bands at 2 k-points): 62 s on 16 vCPUs (AMD EPYC).", "Our DFT code, r²SCAN single point (8 atoms, 64 k-points): 7 s on 4 vCPUs (AMD EPYC).", "Our DFT code, HSE06 single point with band energies (8 atoms, 147 k-points, bands at 2 k-points): 52 s on 16 vCPUs (AMD EPYC).", "Our DFT code, r²SCAN single point with band energies (8 atoms, 128 k-points, bands at 4 k-points): 7 s on 4 vCPUs (AMD EPYC).", "Our DFT code, r²SCAN DFPT Γ-point phonons, permittivity and Born charges with their ground state (8 atoms, 144 k-points, 486-point k-mesh for the density and further k-points of its own for the field's response): 33 s on 16 vCPUs (AMD EPYC).", "pydefect, finite-size charge corrections, 10 runs: 2 s each on 4 vCPUs, summing to 20 s.", "Its runs, timed or not, include those on the perfect crystal, and the semilocal search for the defect's structures."]}}